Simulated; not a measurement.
{"formula": "CaScAgAu", "space_group": "P4mm", "property": "electric field gradients and quadrupole couplings", "method": {"name": "r²SCAN", "program": "dft", "known_error": "These runs use's own PAW data, which differ from the ground state's."}, "notes": ["The gradients are for atoms at rest. Vzz is the tensor's principal value of largest size. A coupling is the size of eQVzz/h, for the isotope's tabulated quadrupole moment Q (Stone, IAEA, INDC(NDS)-0833, 2021).", "Spin–orbit coupling is left out, which can move the gradients at and beside Au. In our tests it moved some heavy elements' by next to nothing, and Bi's in Bi₂Se₃ by over half."], "caution": "Some of these results are doubtful; see the notes after them.", "values": {"sites": {"Ca": {"Vzz_1e21_V_per_m2": -1.95, "asymmetry": 0.0, "isotope": "43Ca", "quadrupole_coupling_size_MHz": 1.92, "highest_NQR_line_MHz": 0.412}, "Sc": {"Vzz_1e21_V_per_m2": 1.05, "asymmetry": 0.0, "isotope": "45Sc", "quadrupole_coupling_size_MHz": 5.56, "highest_NQR_line_MHz": 1.19}, "Ag": {"Vzz_1e21_V_per_m2": -1.23, "asymmetry": 0.0}, "Au": {"Vzz_1e21_V_per_m2": -8.48, "asymmetry": 0.0, "Vzz_axis": "along c (towards a neighbouring Ag)", "isotope": "197Au", "quadrupole_coupling_size_MHz": 112, "highest_NQR_line_MHz": 56.1}}}, "structure": {"cell": {"a": 3.487, "c": 7.198}, "sites": [["Ca", "1a", 0, 0, 0], ["Sc", "1a", 0, 0, 0.4843], ["Ag", "1b", 0.5, 0.5, 0.7086], ["Au", "1b", 0.5, 0.5, 0.2847]], "relaxed_in": "r²SCAN", "starting_structure": "a calculated one from the Alexandria database"}, "ground_state": {"method": "r²SCAN", "program": "dft", "energy_above_hull_meV_per_atom": 27, "magnetic_order": "none"}, "notes_on_the_results": {"notes": ["By Löwdin's projections in the DFT code, Au's d orbitals hold 9.62 electrons, and dxy + dx²−y² − (dxz + dyz)/2 − dz² is 0.00, with z along the axis of Vzz. These counts move charge from anions to cations, so they compare only between sites with like neighbours, and to about 0.03 electron. A positive imbalance makes Vzz more positive, but uneven p orbitals, which aren't counted, often outweigh it.", "The gradient at Au is less sure than the known error says. Those of linear gold(I) were 11 to 38% too small, and those of square-planar gold(III) up to 1.9 mm/s off, most of all where the measured one is near zero.", "At Ca, Sc and Ag, a coarser mesh of k-points may change the gradient by up to a quarter, or by 0.04 × 10²¹ V/m² where it is small."]}, "run_times": {"this_property": ["r²SCAN single point with electric field gradients (4 atoms, 11,264 k-points): 48 s on 4 vCPUs (AMD EPYC).", "r²SCAN single point with electric field gradients on a coarser k-mesh as a check (4 atoms, 4,536 k-points): 89 s on 4 vCPUs (Intel Xeon).", "r²SCAN single point (4 atoms, 2,352 k-points): 34 s on 4 vCPUs (AMD EPYC).", "Together these used 11 vCPU-minutes."]}}